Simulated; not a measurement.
{"formula": "Sr2In2O5", "space_group": "C2/m", "property": "electronic permittivity and Born charges", "method": {"name": "HSE06 perturbation theory, with the ions held, on the structure from r²SCAN", "program": "dft", "known_error": "In our tests of HSE06 on 19 crystals without moments, the electronic permittivity was typically 2% from the measured one, and at worst 35% too low."}, "notes": ["The indices and the reflectance, at normal incidence, hold well below the gap and above the vibrations, and the polarisability is by Clausius and Mossotti's relation. A single permittivity is a mean over directions, and the single index and the reflectance follow from the mean electronic permittivity. The principal indices are listed lowest first, and the birefringence is their spread.", "Tensors have x along a and y in the plane of a and b, and a Born tensor is that of the atom at its site's listed position, with a row for each direction of the field. An element's sites are numbered in the structure's order.", "The structure's stability wasn't tested in HSE06.", "The remaining notes are on the crystal's structure and ground state.", "The gap of an oxide of Zn, Cd, In or tetravalent Sn in r²SCAN is often half the real one."], "caution": "The crystal's structure or ground state is in some doubt; see the notes after the results.", "structure": {"cell": {"a": 11.621, "b": 4.124, "c": 6.694, "beta": 123.84}, "sites": [["Sr", "4i", 0.3756, 0, 0.7252], ["In", "4i", 0.1117, 0, 0.8079], ["O", "2a", 0, 0, 0], ["O", "4i", 0.122, 0, 0.4998], ["O", "4i", 0.3497, 0, 0.0836]], "relaxed_in": "r²SCAN", "starting_structure": "a calculated one from the Alexandria database"}, "values": {"electronic_permittivity": 3.79, "refractive_index": 1.95, "principal_refractive_indices": [1.935, 1.944, 1.965], "birefringence": 0.03, "reflectance_below_the_gap": 0.103, "electronic_polarisability_Å3_per_formula_unit": 15.3, "electronic_permittivity_tensor": [[3.83, 0, 0.04], [0, 3.74, 0], [0.04, 0, 3.81]], "born_charges_e": [{"site": "Sr", "mean": 2.42, "tensor": [[2.41, 0, 0.08], [0, 2.46, 0], [0.1, 0, 2.4]]}, {"site": "In", "mean": 3.33, "tensor": [[3.41, 0, 0.03], [0, 3.25, 0], [-0.01, 0, 3.32]]}, {"site": "O1", "mean": -2.38, "tensor": [[-2.52, 0, 0.57], [0, -2.36, 0], [0.55, 0, -2.24]]}, {"site": "O2", "mean": -2.24, "tensor": [[-2.34, 0, -0.06], [0, -1.77, 0], [-0.13, 0, -2.62]]}, {"site": "O3", "mean": -2.32, "tensor": [[-2.22, 0, -0.33], [0, -2.76, 0], [-0.25, 0, -1.98]]}]}, "ground_state": {"method": "r²SCAN", "program": "dft", "energy_above_hull_meV_per_atom": 87, "magnetic_order": "none"}, "notes_on_the_results": {"notes": ["The remaining notes are on the crystal's structure and ground state.", "Another structure of this formula, a measured one (COD 2002271) in space group Ima2, lies 41 meV per atom below the crystal."]}, "run_times": {"this_property": ["HSE06 single point (9 atoms, 36 k-points): 9 s on 16 vCPUs (AMD EPYC).", "HSE06 DFPT permittivity and Born charges with their ground state (9 atoms, 36 k-points, further k-points of its own for the field's response): 49 s on 16 vCPUs (AMD EPYC).", "Together these used 15 vCPU-minutes."]}}